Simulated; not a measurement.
{"formula": "C10H8ClN3O4", "space_group": "P-1", "property": "refractive index and optical absorption", "method": {"name": "r²SCAN+rVV10 by independent particles, moved to HSE06's gap, without excitons, local fields, phonons or spin–orbit coupling", "program": "dft", "known_error": "In our tests on three crystals of molecules or rare-gas atoms the refractive index was 6 to 9% too high, partly because their relaxed cells are denser than the measured ones."}, "notes": ["Local fields, which are strong in a molecule or a molecular ion, would lower the index most along its bonds, and can halve the birefringence, though they hardly changed a carbonate's.", "The onsets rest on HSE06's gap, which is too narrow in such crystals, and leave out excitons, which lower a real edge and so take back much of that error, or reverse it. In our two tests, that gap lay 0.3 and 0.4 eV above the measured edge of absorption.", "Coordinates of k are in the reciprocal axes of the conventional cell."], "caution": "The crystal's structure or ground state is in some doubt; see the notes after the results.", "structure": {"cell": {"a": 6.215, "b": 7.615, "c": 12.516, "alpha": 94.16, "beta": 101.1, "gamma": 112.26}, "sites": [["C", "2i", 0.0217, 0.2532, 0.2387], ["C", "2i", 0.0418, 0.9135, 0.7163], ["C", "2i", 0.1085, 0.2454, 0.4616], ["C", "2i", 0.1379, 0.4267, 0.3111], ["C", "2i", 0.166, 0.1068, 0.7863], ["C", "2i", 0.2337, 0.622, 0.3028], ["C", "2i", 0.2957, 0.6038, 0.4824], ["C", "2i", 0.3314, 0.7314, 0.4091], ["C", "2i", 0.3368, 0.2735, 0.9685], ["C", "2i", 0.4333, 0.2282, 0.0778], ["H", "2i", 0.0148, 0.7466, 0.8491], ["H", "2i", 0.1447, 0.2477, 0.5504], ["H", "2i", 0.2113, 0.3413, 0.9728], ["H", "2i", 0.2903, 0.1323, 0.1107], ["H", "2i", 0.417, 0.8858, 0.4276], ["H", "2i", 0.445, 0.8415, 0.9305], ["H", "2i", 0.4797, 0.3641, 0.9336], ["H", "2i", 0.5323, 0.3622, 0.1362], ["O", "2i", 0.1422, 0.5876, 0.1159], ["O", "2i", 0.208, 0.0929, 0.8928], ["O", "2i", 0.2215, 0.2566, 0.7492], ["O", "2i", 0.3278, 0.876, 0.2116], ["N", "2i", -0.0022, 0.9159, 0.6057], ["N", "2i", 0.1789, 0.4185, 0.4243], ["N", "2i", 0.2343, 0.6993, 0.2044], ["Cl", "2i", 0.3717, 0.6459, 0.622]], "relaxed_in": "r²SCAN+rVV10", "starting_structure": "a measured one from the Crystallography Open Database"}, "values": {"refractive_index_at_long_wavelengths": 1.9, "electronic_permittivity": 3.6, "refractive_index_at_589_nm": 2.07, "refractive_index_at_589_nm_by_polarisation": {"along a": 1.52, "nearly perpendicular to the ab plane": 2.06, "at 25° from b": 2.51}, "birefringence_at_long_wavelengths": 0.665, "birefringence_at_589_nm": 0.988, "abbe_number": null, "onset_of_direct_absorption_at_1_per_μm_eV": 2.7, "onset_above_band_gap_eV": 0.08, "onset_of_direct_absorption_at_10_per_μm_eV": 2.77, "direct_absorption_at_589_nm_per_μm": 0, "efficiency_of_an_ideal_solar_cell_0.5_μm_thick_by_direct_absorption_percent": 8.2}, "ground_state": {"method": "r²SCAN+rVV10", "program": "dft", "energy_above_hull_meV_per_atom": 403, "magnetic_order": "none"}, "notes_on_the_results": {"notes": ["Every transition is moved up by 0.63 eV, which makes the least direct gap 2.63 eV, as in HSE06. That is also its band gap, to within 0.02 eV.", "The transition across r²SCAN+rVV10's least direct gap, at the zone-boundary point k = (0, 0, 0.5), is forbidden or nearly so: its Kane energy 2|p|²/m is under 0.01 eV. The first transition at that point whose mean Kane energy is 1 eV or more lies 0.10 eV higher.", "Some polarisation reaches 1 per μm at 2.68 eV, and at 2.95 eV all of them do, a spread of 0.28 eV. The first polarisation lies at 21° from b and the last at 8° from a, 87° apart.", "Up to 10 eV, the mean ε₂, smoothed by 0.1 eV, has 5 peaks, of which the lowest in energy and the most prominent are 4.9 at 3.1 eV, 4.1 at 4.5 eV, 2.1 at 6.0 eV and 1.3 at 7.6 eV.", "The mean index rises by 0.2856 from 656 to 486 nm, for an Abbe number of 3.7, which doesn't count, since the crystal absorbs at or near those wavelengths.", "Sunlight (AM1.5G) offers 4.8 mA/cm² above the band gap of 2.62 eV, of which a film 500 nm thick on a mirror, with no reflection at its front, absorbs 3.8. With only the radiative loss of a perfect absorber with that gap, a film's efficiency would be 8.2%.", "The remaining notes are on the crystal's structure and ground state.", "In our tests on crystals of molecules, so narrow a gap in r²SCAN+rVV10 was typically 25 to 40% narrower than HSE06's, which may itself be too narrow."]}, "run_times": {"this_property": ["HSE06 single point with band energies (52 atoms, 18 k-points, bands at 6 k-points): 32 s on 32 vCPUs (Intel Xeon).", "r²SCAN+rVV10 single point with independent-particle optics (52 atoms, 40 k-points, 20-point k-mesh for the optics, 222 bands, k·p interpolation between the k-points): 56 s on 16 vCPUs (Intel Xeon).", "r²SCAN+rVV10 single point with independent-particle optics (52 atoms, 40 k-points, 1 k-point for the optics, 68 empty bands): 46 s on 16 vCPUs (Intel Xeon).", "Together these used 44 vCPU-minutes."]}}